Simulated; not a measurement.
{"material": "amorphous Bi₅₇Si₃₁Zn₁₂ oxide", "family": "optical oxide films and glasses", "design": {"base": "Bi", "second": "Zn", "second_percent": 12, "third": "Si", "third_percent": 31, "fourth": null, "fourth_percent": 0}, "nominal_atomic_percent": {"Bi": 21.97, "O": 61.46, "Si": 11.95, "Zn": 4.62}, "method": "One cell of this glass, which learned potentials quenched from the melt and DFT then relaxed. One cell's values scatter about the glass's. Springs kept the hot anions from pairing. So fast a quench leaves more disorder than a real glass has, and the composition may really crystallise or unmix. VASP then calculated the cells in r²SCAN+rVV10 at one k-point, without spin. A cell counts as relaxed if no force is over 0.15 eV/Å. A learned potential proposes how the ions follow a strain or a field, and directions in which it slides are pinned. That can leave one cell's modulus a fifth too high. The moduli are Voigt's averages, an upper bound. Neighbours are counted within 1.32 times the cation's usual distance to its three nearest anions, and their means are over the cations. The mean bond length averages each kind of bond's median. The formation energy is from the elements' crystals and molecules, whose runs had their own cutoff and k-meshes, with no correction. The electrons' responses are plain r²SCAN's. ε∞ and the Born charges are from our DFT code, by perturbation theory on a 3×3×3 mesh, and the ions' part of κ from its r²SCAN+rVV10 forces at one k-point. For the charges and the ions' part, our DFT code first relaxed each cell's atoms and volume again, in r²SCAN+rVV10. ε∞, the other values and any relaxed structure shown are of the cells as VASP had relaxed them. The spectrum is VASP's, of independent electrons on a 2×2×2 mesh, with the empty bands raised by HSE06's shift. Tauc's line is fitted where α is 30,000 to 200,000 per cm, and no gap is given where it ends well below the cells' lowest transitions. The index is at 633 nm, from our DFT code's ε∞, with that spectrum's dispersion.", "check_against_measurements": {"summary": "Against measurements on dense films and bulk glasses of oxides and oxynitrides, this method's mean error, and its root-mean-square error in a change, were: density 1% low and 5% (45 cases); Young's modulus 18% low and 21% (29 cases); index 1% high and 3% (34 cases); dielectric constant κ 3% low and 37% (76 cases); Tauc gap 13% low and 23% (31 cases, and 1 with no value). Over amorphous materials of all sorts, they were 1% high and 2% for 50 bond lengths, and 1% high and 13% for 53 coordination numbers. No formation energy or thermal conductivity was compared. Those cases had ε∞, the Born charges and the forces from VASP, so the index and κ with our DFT code's haven't been compared with measurements.", "properties": {"density": {"bar": "met", "least_change_taken_as_resolved": "12%"}, "Young's modulus": {"bar": "missed, with an error in a change of 21% (23% among films), against a bar of 11% and 64% for predicting no change", "least_change_taken_as_resolved": "26%"}, "refractive index": {"bar": "missed, with an error in a change of 4.1% among films, against a bar of 3.5% and 19% for predicting no change", "least_change_taken_as_resolved": "7%"}, "dielectric constant κ": {"bar": "missed, with an error in a change of 37% (45% among films), against a bar of 15% and 90% for predicting no change", "least_change_taken_as_resolved": "57%"}, "Tauc gap": {"bar": "missed, with an error in a change of 23%, against a bar of 9% and 39% for predicting no change", "least_change_taken_as_resolved": "26%"}, "mean bond length": {"bar": "missed, with an error in a change of 2.7% among films, against a bar of 2% and 22% for predicting no change", "least_change_taken_as_resolved": "4%"}, "mean coordination number": {"bar": "missed, with an error in a change of 13% (15% among films), against a bar of 10% and 69% for predicting no change", "least_change_taken_as_resolved": "17%"}}}, "atoms_in_the_cell": {"Bi": 22, "O": 62, "Si": 12, "Zn": 5}, "density_g_per_cm3": 6.856, "youngs_modulus_gpa": 57.464, "mean_coordination": 4.897, "mean_bond_length_angstrom": 2.12, "formation_energy_ev_per_atom": -1.959, "static_dielectric_constant": 18.905, "refractive_index": 2.136, "tauc_gap_ev": 3.582, "bulk_modulus_gpa": 49.245, "shear_modulus_gpa": 22.008, "electronic_dielectric_constant": 4.321, "hse06_gap_between_levels_at_gamma_ev": 3.574, "failures": [], "structure_from_the_learned_potential": {"cubic_cell_side_angstrom": 11.59, "positions_angstrom": {"Bi": [[6.991, 3.539, 2.379], [11.136, 10.597, 10.213], [8.227, 3.831, 8.903], [10.321, 10.713, 3.303], [1.512, 9.841, 6.329], [4.625, 7.15, 0.537], [10.604, 3.29, 2.712], [6.865, 0.07, 3.265], [7.844, 0.65, 7.208], [1.842, 7.708, 3.312], [11.331, 6.204, 10.947], [9.353, 6.619, 5.432], [4.871, 2.261, 9.128], [4.644, 10.952, 6.667], [2.18, 7.946, 9.317], [1.221, 1.188, 4.627], [5.366, 3.463, 5.499], [5.842, 9.792, 9.784], [5.795, 6.728, 7.914], [5.613, 7.04, 4.247], [8.241, 0.917, 11.321], [1.104, 1.717, 8.171]], "O": [[6.127, 3.923, 8.454], [2.333, 9.613, 2.36], [2.843, 2.997, 8.584], [2.959, 0.53, 11.524], [9.373, 10.943, 7.872], [11.483, 9.546, 7.699], [0.185, 10.889, 0.609], [4.622, 8.433, 8.644], [10.547, 7.327, 3.811], [10.994, 1.13, 3.362], [9.27, 8.819, 6.165], [4.377, 5.634, 6.011], [2.628, 6.276, 10.514], [7.612, 8.112, 3.806], [11.224, 6.8, 6.355], [8.007, 1.659, 1.745], [6.526, 10.607, 7.981], [3.664, 3.488, 11.103], [0.099, 2.437, 0.896], [9.431, 2.946, 11.134], [2.217, 0.625, 2.666], [3.205, 10.76, 4.599], [1.519, 11.122, 9.491], [8.664, 11.175, 4.472], [2.82, 7.645, 5.449], [9.314, 6.285, 10.285], [2.97, 4.177, 1.995], [9.1, 7.698, 1.615], [6.399, 7.744, 1.601], [11.092, 4.367, 7.411], [7.892, 10.029, 1.927], [8.877, 3.055, 6.978], [0.481, 8.51, 10.583], [3.517, 3.079, 4.416], [11.277, 1.381, 10.08], [5.149, 2.682, 1.549], [9.438, 8.479, 8.794], [6.589, 2.341, 4.065], [2.341, 5.422, 4.289], [11.28, 2.086, 6.235], [2.015, 0.271, 6.872], [4.143, 11.18, 9.337], [3.573, 7.087, 2.322], [0.209, 7.739, 1.593], [6.231, 10.768, 5.265], [6.181, 0.632, 11.178], [1.879, 5.537, 6.926], [0.29, 3.98, 10.358], [4.601, 11.107, 2.277], [6.315, 5.037, 4.14], [0.421, 6.396, 8.85], [5.183, 1.399, 7.021], [7.072, 7.642, 9.539], [1.018, 3.317, 3.521], [10.127, 4.199, 4.9], [5.218, 5.167, 0.936], [10.549, 5.456, 1.803], [8.303, 6.162, 7.846], [6.427, 7.739, 6.153], [7.784, 1.646, 9.146], [2.967, 9.446, 10.967], [0.262, 10.663, 4.859]], "Si": [[10.455, 7.018, 2.232], [4.198, 3.895, 0.955], [8.578, 7.143, 9.133], [0.313, 5.774, 7.374], [2.504, 3.971, 3.525], [10.33, 3.397, 6.291], [9.876, 9.437, 7.54], [3.161, 10.908, 2.984], [2.851, 6.06, 5.74], [7.744, 8.439, 2.171], [2.9, 10.984, 10.368], [11.045, 2.709, 10.999]], "Zn": [[1.275, 0.885, 1.006], [4.732, 0.807, 0.828], [7.557, 9.379, 5.428], [1.273, 9.259, 0.703], [2.319, 4.349, 10.01]]}}, "structure_relaxed_by_dft": {"cubic_cell_side_angstrom": 11.484, "positions_angstrom": {"Bi": [[6.965, 3.584, 2.348], [10.973, 10.475, 10.113], [8.17, 3.827, 8.839], [10.243, 10.521, 3.206], [1.53, 9.691, 6.268], [4.551, 7.081, 0.451], [10.464, 3.194, 2.675], [6.832, 0.14, 3.223], [7.775, 0.682, 7.088], [1.775, 7.579, 3.3], [11.254, 6.127, 10.88], [9.23, 6.559, 5.389], [4.866, 2.208, 9.114], [4.604, 10.832, 6.631], [2.149, 7.886, 9.201], [1.218, 1.145, 4.598], [5.38, 3.407, 5.504], [5.814, 9.692, 9.717], [5.743, 6.638, 7.823], [5.563, 7.033, 4.13], [8.183, 0.914, 11.228], [1.061, 1.668, 8.106]], "O": [[6.069, 3.953, 8.404], [2.253, 9.506, 2.37], [2.81, 2.921, 8.501], [2.908, 0.569, 11.427], [9.37, 10.919, 7.781], [11.399, 9.401, 7.696], [0.114, 10.781, 0.659], [4.545, 8.388, 8.575], [10.412, 7.289, 3.756], [10.942, 1.043, 3.234], [9.195, 8.742, 6.12], [4.387, 5.567, 6.014], [2.625, 6.205, 10.418], [7.554, 8.102, 3.727], [11.153, 6.729, 6.249], [8.054, 1.667, 1.78], [6.524, 10.469, 7.897], [3.669, 3.435, 10.989], [0.111, 2.441, 0.867], [9.301, 2.96, 11.067], [2.297, 0.631, 2.655], [3.214, 10.585, 4.584], [1.477, 11.06, 9.405], [8.6, 11.059, 4.41], [2.829, 7.573, 5.438], [9.223, 6.242, 10.241], [2.936, 4.132, 1.982], [9.011, 7.662, 1.529], [6.303, 7.706, 1.579], [10.958, 4.31, 7.334], [7.841, 9.998, 1.794], [8.725, 3.049, 6.864], [0.459, 8.421, 10.5], [3.519, 2.997, 4.403], [11.053, 1.339, 9.976], [5.106, 2.651, 1.614], [9.272, 8.488, 8.771], [6.66, 2.344, 4.062], [2.364, 5.348, 4.283], [11.113, 2.035, 6.115], [2.031, 0.246, 6.81], [4.118, 11.143, 9.244], [3.507, 7.01, 2.252], [0.218, 7.589, 1.562], [6.171, 10.726, 5.198], [6.097, 0.777, 11.079], [1.885, 5.458, 6.91], [0.269, 3.916, 10.186], [4.6, 10.878, 2.228], [6.288, 5.017, 4.065], [0.388, 6.354, 8.769], [5.201, 1.398, 6.962], [6.956, 7.576, 9.571], [1.004, 3.265, 3.518], [9.989, 4.203, 4.822], [5.209, 5.11, 0.926], [10.348, 5.368, 1.762], [8.186, 6.171, 7.805], [6.362, 7.705, 6.068], [7.709, 1.654, 9.055], [2.939, 9.383, 10.86], [0.268, 10.492, 4.786]], "Si": [[10.315, 6.93, 2.188], [4.176, 3.844, 0.961], [8.465, 7.123, 9.123], [0.304, 5.707, 7.304], [2.5, 3.893, 3.519], [10.192, 3.364, 6.195], [9.791, 9.379, 7.489], [3.166, 10.753, 2.969], [2.864, 5.986, 5.731], [7.662, 8.417, 2.086], [2.868, 10.925, 10.265], [10.911, 2.686, 10.88]], "Zn": [[1.23, 0.863, 1.066], [4.662, 0.79, 0.871], [7.494, 9.337, 5.378], [1.26, 9.175, 0.701], [2.303, 4.285, 9.884]]}}, "run_times": ["r²SCAN response to a field in our DFT code, 8 runs (99 to 101 atoms): 29 to 48 s each on one H100.", "r²SCAN+rVV10 relaxation in our DFT code, 4 runs (99 to 101 atoms): 80 to 158 s each on 8 vCPUs (AMD EPYC, Intel Xeon).", "r²SCAN+rVV10 force constants in our DFT code, along moves proposed by the learned potential PET-MAD-S 1.6, 4 runs (99 to 101 atoms): 172 to 301 s each on 8 vCPUs (AMD EPYC, Intel Xeon)."]}